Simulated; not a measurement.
{"formula": "Pb2(VO)3(SeO3)5", "space_group": "Pnma", "property": "the gap and the moments in a hybrid functional", "method": {"name": "a hybrid functional, starting from the crystal as relaxed in r²SCAN+U (U = 1 eV on V)", "program": "dft", "settings": {"hybrid": "r2SCANh"}, "run_in": "r²SCANh", "as_run": ["The DFT code calculated the crystal as relaxed in r²SCAN+U, with no atom moved and in its magnetic order, in r²SCANh, which has 10% exact exchange at every range, with the rest of exchange and correlation from r²SCAN."], "in_general": "Bands and any moments are made self-consistent in the hybrid from the ground state's magnetic order, with atoms held and without spin–orbit coupling. The less a crystal screens, the more exact exchange it needs. In our tests against 125 nonmagnetic solids' measured gaps, HSE06 was mostly nearer where PBE0 gave under 5 eV, which averaged 0.5 too wide. PBE0 was nearer above. Beyond 6.5 eV both fell short. The DFT code gives the levels and the moments, and our own scripts find the band edges among them.", "caveats": ["Spin–orbit coupling, which is left out, may narrow this gap. In our tests on 186 insulators with lead, pooled over methods from PBE and r²SCAN to hybrids and G₀W₀, it took 0.3 eV off the gap in the median, and up to 1.4."]}, "notes": ["The DFT code calculated the crystal as relaxed in r²SCAN+U, with no atom moved and in its magnetic order, in r²SCANh, which has 10% exact exchange at every range, with the rest of exchange and correlation from r²SCAN."], "structure": {"cell": {"a": 17.003, "b": 10.741, "c": 9.064}, "sites": [["Pb", "4c", 0.1908, 0.25, 0.1215], ["Pb", "4c", 0.2824, 0.25, 0.6416], ["V", "4c", 0.4776, 0.25, 0.5206], ["V", "8d", 0.1575, 0.5068, 0.4697], ["Se", "4c", 0.0616, 0.25, 0.601], ["Se", "8d", 0.0462, 0.0195, 0.1831], ["Se", "8d", 0.1862, 0.5205, 0.824], ["O", "4c", 0.04, 0.25, 0.7796], ["O", "4c", 0.4292, 0.25, 0.3681], ["O", "8d", 0.0573, 0.1159, 0.0324], ["O", "8d", 0.085, 0.6012, 0.4588], ["O", "8d", 0.0901, 0.6127, 0.1169], ["O", "8d", 0.1211, 0.0855, 0.2825], ["O", "8d", 0.1298, 0.1299, 0.603], ["O", "8d", 0.215, 0.5656, 0.649], ["O", "8d", 0.2423, 0.6227, 0.919], ["O", "8d", 0.2492, 0.6014, 0.3612]], "relaxed_in": "r²SCAN+U (U = 1 eV on V)", "starting_structure": "a measured one from the Crystallography Open Database"}, "values": {"band_gap_by_r²SCANh_in_eV": 3.17}, "notes_on_the_results": {"notes": ["Band gap (r²SCANh): 3.17 eV, direct, at Γ. Spin–orbit coupling, which is left out, may narrow this gap. In our tests on 186 insulators with lead, pooled over methods from PBE and r²SCAN to hybrids and G₀W₀, it took 0.3 eV off the gap in the median, and up to 1.4. r²SCAN+U's own gap is 2.36 eV, and direct.", "Moments in r²SCANh: V1 0.73 (0.72 before), V2 0.72 (0.71 before) μB, with a net moment of 0.00 μB per formula unit."]}, "run_times": {"this_calculation": ["r²SCANh single point with band energies (112 atoms, 4 k-points, bands at 1 k-point, spin-polarised): 7.6 min on 32 vCPUs (Intel Xeon)."]}}